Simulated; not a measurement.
{"formula": "CsRbRuF6", "space_group": "P312", "property": "refractive index and optical absorption", "method": {"name": "r²SCAN by independent particles, moved to HSE06's gap, without excitons, local fields, phonons or spin–orbit coupling", "program": "dft", "known_error": "We have no test on magnets, and in our tests on 54 other crystals with direct gaps over 1.2 eV, it missed the refractive index measured below the gap by 3% on average."}, "notes": ["The onsets share the error of HSE06's gap. In our one test on a magnet of a 4d or 5d metal HSE06's gap was about 2 eV wider than the measured one, and in 44 magnetic insulators of 3d metals it missed by 0.7 eV on average.", "The remaining notes are on the crystal's structure and ground state.", "r²SCAN can choose the wrong magnetic order, or give one to a crystal that really has none."], "caution": "Some of these results are doubtful; see the notes after them.", "structure": {"cell": {"a": 6.493, "c": 5.67}, "sites": [["Cs", "1a", 0, 0, 0], ["Rb", "1d", "1/3", "2/3", 0.5], ["Ru", "1f", "2/3", "1/3", 0.5], ["F", "6l", 0.4228, 0.0911, 0.6963]], "relaxed_in": "r²SCAN", "starting_structure": "a calculated one from the Alexandria database"}, "values": {"refractive_index_at_long_wavelengths": 1.46, "electronic_permittivity": 2.13, "refractive_index_at_589_nm": 1.47, "refractive_index_at_589_nm_by_polarisation": {"across c": 1.48, "along c": 1.47}, "birefringence_at_long_wavelengths": 0.013, "birefringence_at_589_nm": 0.014, "abbe_number": null, "onset_of_direct_absorption_at_1_per_μm_eV": 6.09, "onset_above_band_gap_eV": 3.56, "onset_of_direct_absorption_at_10_per_μm_eV": 6.41, "direct_absorption_at_589_nm_per_μm": 0, "efficiency_of_an_ideal_solar_cell_0.5_μm_thick_by_direct_absorption_percent": 1.1}, "ground_state": {"method": "r²SCAN", "program": "dft", "energy_above_hull_meV_per_atom": 67, "magnetic_order": "ferromagnetic", "kind_of_order_is_decided_in_this_method": false}, "notes_on_the_results": {"notes": ["Every transition is moved up by 1.82 eV, which makes the least direct gap 2.53 eV, as in HSE06. That is also its band gap.", "The transition across r²SCAN's least direct gap, at M, is forbidden or nearly so: its Kane energy 2|p|²/m is under 0.01 eV. No transition at that point up to 3.0 eV higher has a mean Kane energy of 1 eV.", "Direct absorption that is under 1 per μm, but can still matter in a thick piece, begins at the least direct gap of 2.53 eV.", "Some polarisation reaches 1 per μm at 2.59 eV, but from 2.63 to 6.08 eV none does, and only at 6.13 eV do they all. In between, the strongest absorption falls back to 0.00 per μm, at 2.82 eV.", "Up to 10 eV, the mean ε₂, smoothed by 0.1 eV, has peaks of 2.5 at 6.8 eV, 0.33 at 7.7 eV, 1.9 at 8.6 eV and 3.2 at 9.6 eV.", "The mean index rises by 0.0267 from 656 to 486 nm, for an Abbe number of 17.7, which doesn't count, since the crystal absorbs at or near those wavelengths.", "Sunlight (AM1.5G) offers 5.9 mA/cm² above the band gap of 2.53 eV, of which a film 500 nm thick on a mirror, with no reflection at its front, absorbs 0.5. With only the radiative loss of a perfect absorber with that gap, a film's efficiency would be 1.1%. That is as uncertain as the absorption near the edge.", "The shift exceeds the gap that it corrects, so the strength of the absorption near the edge is uncertain. Where that absorption is strong, the index is uncertain too, even at long wavelengths. In a magnet one shift for all transitions is crude, and those within an ion's own shell, which colour many such crystals, are missing. Its magnetic order, with its orbitals, has less symmetry than the given structure, and so adds to any difference between polarisations. Domains, or warmth, would average that part out.", "A weaker band lies below the main absorption, and the onset at 1 per μm may be either's.", "The remaining notes are on the crystal's structure and ground state.", "The magnetic order is undecided, since the lowest states are too close to rank with confidence.", "A distortion to a lower symmetry strains the crystal by up to 0.6% and shifts atoms by up to 0.04 Å, which is averaged out in the structure that is given.", "Without a U, the gap in r²SCAN of a compound with moments on an open d shell can be several times too narrow.", "The ground state leaves out spin–orbit coupling, which is strong on Ru, and can change or remove the moments, and with them the order and any gap."]}, "run_times": {"this_property": ["HSE06 single point with band energies (9 atoms, 36 k-points, bands at 5 k-points, spin-polarised): 35 s on 16 vCPUs (Intel Xeon).", "r²SCAN single point with independent-particle optics (9 atoms, 192 k-points, 48-point k-mesh for the optics, 83 bands, k·p interpolation between the k-points, spin-polarised): 34 s on 16 vCPUs (Intel Xeon).", "r²SCAN single point with independent-particle optics (9 atoms, 192 k-points, 1 k-point for the optics, 19 empty bands, spin-polarised): 46 s on 16 vCPUs (Intel Xeon).", "Together these used 31 vCPU-minutes."]}}